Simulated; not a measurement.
{"formula": "Ba4O3", "space_group": "P-43m", "property": "point defect", "of": {"defect": "F on O's site"}, "method": {"name": "HSE06 supercell at one k-point, with the atoms held where r²SCAN+rVV10 left them after a search in PBEsol, and corrected for its size", "program": "VASP 6.6.1, with our DFT code for the band gap and the permittivities, and pydefect 0.10.1 for the correction"}, "notes": ["Charges from +1 to −3 were calculated, in a supercell of 56 atoms whose images lie 12.1 Å apart. There, at one mean-value k-point, away from Γ, VASP relaxed 19 defect structures with PBEsol, and then, with r²SCAN+rVV10, the best at each charge that the defect held. A relaxation stops, often at its first step in the second functional, once it is predicted to gain under 4 meV more in the first or 8 meV in the second, and that gain is counted. One that runs out of steps may have up to 50 meV left. The size correction (after Kumagai and Oba) uses a static permittivity of 18.0, from our DFT code's perturbation theory with r²SCAN. That functional gives this crystal a direct gap of only 0.55 eV, so the permittivity is a rough one, from a coarse k-mesh that avoids the points of high symmetry.", "Only the nearest neighbours are listed, so longer bonds may be left out.", "A shallow level's depth isn't the hybrid's own, since the model takes its mass and permittivity from the study in r²SCAN."], "caution": "The crystal's structure or ground state is in some doubt; see the notes after the results.", "structure": {"cell": {"a": 6.029}, "sites": [["Ba", "4e", 0.2673, 0.2673, 0.2673], ["O", "3c", 0, 0.5, 0.5]], "relaxed_in": "r²SCAN+rVV10", "starting_structure": "a calculated one from the Alexandria database"}, "values": {"host_band_gap_eV": 0.45, "stable_charges": [1, 0], "transition_levels": [{"charges": "+1/0", "above_valence_band_eV": 0.44, "below_conduction_band_eV": 0.02, "kind": "shallow donor"}]}, "ground_state": {"method": "r²SCAN+rVV10", "program": "our DFT code", "energy_above_hull_meV_per_atom": 123, "magnetic_order": "none"}, "notes_on_the_results": {"notes": ["VASP then ran HSE06 on four of the defect's structures and on the perfect cell, with the atoms held. Those are the states that were stable in r²SCAN or might become so, and the hybrid hasn't tested any other charge. The valence-band top is the perfect cell's highest level, moved by r²SCAN's step from its k-point to the true top, and the gap of 0.5 eV is HSE06's by our DFT code.", "As the Fermi level rises through the gap, the defect's charge goes from +1 to 0. (+1/0) is shallow: no deeper state of its electron was found, and a hydrogen-like model with a calculated band mass of 0.38 free-electron masses binds it by roughly 0.016 eV. No negative state was found to be stable in the gap (though the crossing (+1/−1) lies only 0.05 eV inside the conduction band).", "Counting from the valence-band top, the study from r²SCAN+rVV10's energies, in the same gap, has (+1/0) at 0.20 eV; (0/−1) at 0.35 eV.", "At a charge of +1, it has 4 Ba at 2.67 Å, where O had 4 Ba at 2.56 Å.", "The remaining notes are on the crystal's structure and ground state.", "Another structure of this formula, one from Alexandria in space group R-3m, lies 79 meV per atom below the crystal.", "In r²SCAN+rVV10, a gap as narrow as this crystal's is often half the real one, or less."], "on_the_method": {"known_error": "Twenty donors' levels were 0.13 eV from measured ones on average, but the eight deeper than 0.1 eV were 0.3 off and the worst 1.2."}}, "run_times": {"this_property": ["Our DFT code, r²SCAN single point, 2 runs (7 atoms): 7 s (54 k-points) and 9 s (256 k-points) on 4 vCPUs (AMD EPYC).", "Our DFT code, r²SCAN single point with band energies, 3 runs (7 atoms, 5×5×5 k-mesh): from 8 s (bands at 10 k-points) to 16 s (bands at 28 k-points) on 4 vCPUs (AMD EPYC), summing to 38 s.", "Our DFT code, HSE06 single point with band energies (7 atoms, 5×5×5 k-mesh, bands at 3 k-points): 62 s on 16 vCPUs (Intel Xeon).", "Our DFT code, r²SCAN single point with band energies (7 atoms, 5×5×5 k-mesh, bands at 4 k-points): 5 s on 4 vCPUs (Intel Xeon).", "Our DFT code, r²SCAN DFPT permittivity and Born charges with their ground state (7 atoms, 54 k-points): 60 s on 4 vCPUs (Intel Xeon).", "Our DFT code, r²SCAN DFPT Γ-point phonons with their ground state (7 atoms, 54 k-points): 5.2 min on 4 vCPUs (Intel Xeon).", "pydefect, finite-size charge corrections, 22 runs: 2 to 3 s each on 4 vCPUs, summing to 53 s.", "Its runs, timed or not, include those on the perfect crystal, and the semilocal search for the defect's structures."]}}